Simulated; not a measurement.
{"formula": "Ba3Zn", "space_group": "Cmcm", "property": "orbital make-up of the electronic states", "method": {"name": "r²SCAN+rVV10, with Löwdin's projections of the states", "program": "our DFT code", "known_error": "In our tests on 61 crystals, our DFT code and VASP agreed within 0.05 eV on a centre and 1 point on a share nine times in ten, but another choice of orbitals often changes a share by 10 to 60% of itself, and typically moves a centre by 0.1 eV, or by 0.3 for an early metal's d and 0.7 for a metal's p."}, "notes": ["Our DFT code projects the states on free atoms' orbitals, made orthogonal by Löwdin's method, and our own script averages over energy, so counts and shares are approximate.", "A shell's centre is the mean energy of the middle 80% of its filled states, over all its element's atoms, and its marks are the means around their 10% and 90% points. Its count includes its share of the bonds, so a formally empty shell has one too.", "In our tests against measurement (in arXiv:1505.05245 and arXiv:2007.11150), r²SCAN put the d states of Zn and Cd 1.6 to 3.2 eV too high.", "Energies are from the Fermi level, and states are counted down to −17 eV. A shell may have gaps between its marks, so its centre is a mean and needn't be a level. Weight in a distant band can pull a mark far out, and the centre too.", "Densities of states are of both spins, and are converged to about 5%, except beside narrow peaks and in dips. Those at the Fermi level are averaged over about 0.1 eV, so beside a steep edge they take in its tail.", "The rest of the states lies in shells that aren't named, such as most elements' outer s, or in no orbital, as between the atoms. Most metals' empty p shells aren't projected on, so their neighbours' counts and shares take in part of that weight.", "The empty d shell of Ba is projected on for the shares, and not for the counts.", "The d shell of Ba is wide enough to take in part of the neighbours' states, so its weight at the Fermi level can be too high.", "These states are calculated without spin–orbit coupling, which would split Ba 5p.", "The remaining notes are on the crystal's structure and ground state.", "r²SCAN+rVV10 can give a metal moments that are too large, or that the real one lacks, and can choose the wrong order."], "caution": "The crystal's structure or ground state is in some doubt; see the notes after the results.", "structure": {"cell": {"a": 4.661, "b": 14.726, "c": 11.202}, "sites": [["Ba", "4c", 0, 0.0733, 0.25], ["Ba", "8f", 0, 0.3565, 0.0678], ["Zn", "4c", 0, 0.7483, 0.25]], "relaxed_in": "r²SCAN+rVV10", "starting_structure": "a calculated one from the Alexandria database"}, "values": {"filled_shells": {"Ba 5p": {"electrons_per_atom": 6.0, "centre_eV": -14.51, "lower_mark_eV": -14.8, "upper_mark_eV": -14.3}, "Zn 3d": {"electrons_per_atom": 10.0, "centre_eV": -7.2, "lower_mark_eV": -7.2, "upper_mark_eV": -7.2}}, "states_at_the_fermi_level_per_eV_per_atom": 0.77, "mean_states_per_eV_per_atom_in_ranges_from_the_fermi_level": {"−1.5 to 0 eV": 0.87, "−0.3 to 0 eV": 0.85, "0 to 0.3 eV": 1.09, "0 to 1.5 eV": 1.53}, "shares_at_the_fermi_level_percent": {"Ba 5d": 76, "the rest": 24}, "states_at_the_fermi_level_per_eV_per_atom_of_its_element": {"Ba 5d": 0.78, "Zn 3d": 0.004}}, "ground_state": {"method": "r²SCAN+rVV10", "program": "our DFT code", "energy_above_hull_meV_per_atom": 39, "magnetic_order": "ferromagnetic"}, "notes_on_the_results": {"notes": ["Within 1.5 eV of the Fermi level the density of states, per eV and atom and averaged over about 0.1 eV, is highest (2.26) at +0.70 eV. Within 1.5 eV of the Fermi level it is lowest (0.45) at the lower end of that range.", "The remaining notes are on the crystal's structure and ground state.", "Another structure of this formula, one from Alexandria in space group P4/mmm, lies 23 meV per atom below the crystal."]}, "run_times": {"this_property": ["Our DFT code, r²SCAN+rVV10 single point with density of states, 2 runs (8 atoms, 256 k-points, 1,350-point k-mesh for the density of states, spin-polarised): 96 s to 1.8 min each on 16 vCPUs (AMD EPYC).", "Of these, the runs added for the analysis of the shells (methods run: r²SCAN+rVV10) used 29 vCPU-minutes.", "Of these, the runs added for the analysis of the Fermi level (methods run: r²SCAN+rVV10) used 26 vCPU-minutes.", "A calculation may also rest on runs that weren't added for it."]}}